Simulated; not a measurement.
{"formula": "BiHgCl3", "space_group": "P-1", "property": "relaxed structure and formation energy", "method": {"name": "r²SCAN+rVV10", "program": "dft"}, "notes": ["The values with spin–orbit coupling rest on a further run, with no atom moved. All the others leave it out. In our tests on four compounds of Pb, formation energies lay 0.12 eV per atom below measured enthalpies on average without the coupling, and 0.03 below with it.", "The hull is built from a list of measured and predicted phases of these elements, in the same method. Most of those were relaxed by a learned potential and then loosely by DFT, which in a few left the potential's cell as it was.", "Without spin–orbit coupling, which lowers free atoms of Tl, Pb, Bi and Po, the cohesive energy is too high.", "A label such as Cl1 counts that element's sites, in the structure's order.", "The formation energy is relative to rhombohedral Bi, solid Hg and Cl₂ molecules.", "Without spin–orbit coupling, the gap in r²SCAN+rVV10 of a compound of Pb, Bi or Po can be far wider than the real one, as it is in PbTe and Bi₂Te₃.", "With spin–orbit coupling a gap in r²SCAN+rVV10 is usually too narrow, so it needn't be nearer the real one than the gap without."], "caution": "Some of these results are doubtful; see the notes after them.", "structure": {"cell": {"a": 5.789, "b": 7.096, "c": 7.617, "alpha": 72.46, "beta": 76.55, "gamma": 64.75}, "sites": [["Bi", "2i", 0.1932, 0.1867, 0.687], ["Hg", "2i", 0.2485, 0.456, 0.8686], ["Cl", "2i", 0.2554, 0.7814, 0.963], ["Cl", "2i", 0.2915, 0.4678, 0.3907], ["Cl", "2i", 0.7015, 0.0072, 0.6549]], "relaxed_in": "r²SCAN+rVV10", "before_relaxation": {"source": "a calculated one from the Open Quantum Materials Database", "space_group": "P-1", "cell": {"a": 6.944, "b": 7.099, "c": 9.673, "alpha": 72.09, "beta": 75.84, "gamma": 62.19}, "sites": [["Bi", "2i", 0.1684, 0.1729, 0.4963], ["Hg", "2i", 0.3286, 0.3685, 0.9893], ["Cl", "2i", 0.1055, 0.8252, 0.6741], ["Cl", "2i", 0.1568, 0.579, 0.3297], ["Cl", "2i", 0.4659, 0.0905, 0.6672]]}}, "values": {"formation_energy_eV_per_atom": -0.938, "energy_above_hull_meV_per_atom": 46, "cohesive_energy_eV_per_atom": 2.38, "band_gap_eV": 1.65, "gap_is_direct": false, "least_direct_gap_eV": 2.01, "density_g_per_cm3": 6.4, "volume_Å3_per_atom": 26.79, "magnetic_order": "none", "formation_energy_with_spin_orbit_eV_per_atom": -0.866, "band_gap_with_spin_orbit_eV": 1.27, "least_direct_gap_with_spin_orbit_eV": 1.61, "dimensions_of_bonding": 3, "is_polar": false, "nearest_neighbours_Å": {"Hg–Cl": 2.63, "Bi–Cl": 2.64}, "neighbours": {"Bi": "6 Cl at 2.64 to 3.25 Å and 1 Hg at 2.83 Å [1 more Cl at 3.66 Å]", "Hg": "3 Cl (1 at 2.63, 1 at 3.00 and 1 at 3.07 Å), 1 Bi at 2.83 Å and 1 Hg at 3.04 Å [HgCl₃, with angles of 67, 78 and 83°; 1 more Cl at 3.57 Å]", "Cl1": "2 Hg at 2.63 and 3.00 Å and 2 Bi at 2.94 and 3.25 Å", "Cl2": "2 Bi at 2.66 and 2.87 Å and 1 Hg at 3.07 Å", "Cl3": "2 Bi at 2.64 and 3.12 Å (100° apart)"}, "lowest_mixture_of_other_formulas": [{"formula": "BiCl3", "space_group": "Cmc2_1", "share_of_atoms": 0.8, "formation_energy_eV_per_atom": -1.23, "structure_is_from": "our own calculations"}, {"formula": "Hg", "share_of_atoms": 0.2}], "energy_above_that_mixture_meV_per_atom": 46}, "notes_on_the_results": {"notes": ["DFT reaches this structure both by itself and after a learned potential has taken the relaxation's first steps. No distortion of lower symmetry was looked for, except any that an order of spins or orbitals brings, so the crystal may be unstable against one.", "The crystal's relaxation moved far from the starting structure.", "Through its 6 Cl, Bi shares edges with 3 Bi and 1 Hg, and corners with 4 Hg. Through its 3 Cl, Hg shares edges with 1 Bi and 1 Hg, and corners with 4 Bi.", "The crystal's strongest bonds, judged by their lengths, formed layers before its relaxation, and now form a three-dimensional network. A bond that joins them, Hg–Cl, has shortened from 4.19 to 2.63 Å.", "No moments survive from a start with parallel spins.", "The band gap is indirect, from the zone-boundary point k = (0.5, 0, 0) to the zone-boundary point k = (0.5, 0.5, 0.5). The least direct gap lies at a point near k = (0.33, −0.17, 0). Here k is in the reciprocal axes of the conventional cell."], "on_the_method": {"known_error": "On compounds with a large volume per atom in our tests, it missed measured formation enthalpies by 0.06 eV per atom and volumes by 1.7% on average. Its competing phases and elements may have used any of our builds. Put on one zero, their energies agreed within 0.13 meV per atom in nine of ten, but about one magnetic run in fifty ended in another state."}}, "run_times": {"relaxation_and_ground_state": ["The learned potential PET-MAD, first guess at the structure, which DFT may not use (10 atoms): 16 s on 4 vCPUs (Intel Xeon).", "r²SCAN+rVV10 single point, 2 runs (10 atoms, 32 k-points, spin-polarised): 13 to 14 s each on 16 vCPUs (Intel Xeon).", "r²SCAN+rVV10 single point (10 atoms, 24 k-points): 10 s on 4 vCPUs (Intel Xeon).", "r²SCAN+rVV10 relaxation, 5 runs (10 atoms): from 11 s (24 k-points, 7 steps) to 70 s (32 k-points, 23 steps) on 16 vCPUs (Intel Xeon), summing to 2.5 min.", "r²SCAN+rVV10 single point with band energies, 4 runs (10 atoms, 48 k-points): from 7 s (bands at 30 k-points) to 13 s (bands at 59 k-points) on 16 vCPUs (Intel Xeon), summing to 43 s.", "r²SCAN+rVV10 single point with band energies (10 atoms, 48 k-points, bands at 15 k-points): 14 s on 4 vCPUs (Intel Xeon).", "r²SCAN+rVV10+SOC single point with band energies, 2 runs (10 atoms, 24 k-points): 13 s (bands at 15 k-points) and 19 s (with a search for the band edges over many further k-points) on 16 vCPUs (Intel Xeon).", "Together these used 69 vCPU-minutes."]}}